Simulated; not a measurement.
{"formula": "C7H6K3N3O4PbS3", "space_group": "P2_1/m", "property": "band gap", "method": {"name": "HSE06, without phonons or spin–orbit coupling, but for the values that name the coupling", "program": "dft", "known_error": "In our tests on 56 compounds of Tl, Pb or Bi, HSE06 without spin–orbit coupling missed the measured gap by 0.5 eV on average, and was usually too wide."}, "notes": ["The change that spin–orbit coupling makes to the gap is from HSE06 made self-consistent with it.", "HSE06's band edges weren't searched for again with the coupling, so its gap with that may really be narrower.", "In our tests on 16 gaps under 4 eV, HSE06 with the coupling was 0.2 eV narrower than measured on average, and it can be 1 eV narrower in an ionic crystal.", "Coordinates of k are in the reciprocal axes of the conventional cell."], "caution": "The crystal's structure or ground state is in some doubt; see the notes after the results.", "structure": {"cell": {"a": 6.183, "b": 18.897, "c": 7.53, "beta": 106.69}, "sites": [["K", "2e", 0.2671, 0.25, 0.0715], ["K", "4f", 0.3692, 0.0925, 0.3952], ["Pb", "2e", 0.9353, 0.25, 0.4477], ["C", "2e", 0.4892, 0.25, 0.6196], ["C", "4f", 0.0533, 0.5784, 0.3389], ["C", "4f", 0.2074, 0.6362, 0.8236], ["C", "4f", 0.2419, 0.5691, 0.9342], ["O", "4f", 0.0117, 0.6648, 0.7777], ["O", "4f", 0.3672, 0.6622, 0.7724], ["N", "2e", 0.3583, 0.25, 0.4692], ["N", "4f", 0.2157, 0.5438, 0.3988], ["H", "4f", 0.1011, 0.5588, 0.99], ["H", "4f", 0.2571, 0.5254, 0.8431], ["H", "4f", 0.3989, 0.5721, 0.0465], ["S", "2e", 0.6656, 0.25, 0.824], ["S", "4f", 0.1757, 0.1256, 0.744]], "relaxed_in": "r²SCAN+rVV10", "starting_structure": "a measured one from the Crystallography Open Database"}, "values": {"band_gap_eV": 4.72, "gap_type": "indirect, but nearly direct", "valence_top_at": "zone-boundary point k = (0, 0, 0.5)", "conduction_bottom_at": "zone-boundary point k = (0.5, 0, 0)", "least_direct_gap_eV": 4.74, "least_direct_gap_at": "zone-boundary point k = (0.5, 0, 0)", "band_gap_with_spin_orbit_eV": 4.25, "least_direct_gap_with_spin_orbit_eV": 4.27}, "ground_state": {"method": "r²SCAN+rVV10", "program": "dft", "energy_above_hull_meV_per_atom": 142, "band_gap_eV": 4.03, "band_gap_with_spin_orbit_eV": 3.59, "magnetic_order": "none"}, "notes_on_the_results": {"notes": ["The remaining notes are on the crystal's structure and ground state.", "The ground state's band edges weren't searched for again with spin–orbit coupling, so its gap with that may be too wide."]}, "run_times": {"this_property": ["HSE06 single point with band energies, 2 runs (54 atoms): 21 s (6 k-points, bands at 1 k-point) and 41 s (9 k-points, bands at 9 k-points) on 32 vCPUs (AMD EPYC).", "HSE06+SOC single point with band energies (54 atoms, 6 k-points, bands at 1 k-point): 93 s on 32 vCPUs (AMD EPYC).", "Together these used 83 vCPU-minutes."]}}